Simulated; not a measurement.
{"formula": "EuTiO3", "space_group": "Pm-3m", "property": "the elastic constants, and the bulk, shear and Young's moduli", "method": {"name": "small strains, starting from the crystal as relaxed in r²SCAN+rVV10", "program": "our DFT code", "run_in": "r²SCAN+rVV10", "as_run": ["Our DFT code strained the relaxed crystal, in r²SCAN+rVV10."], "in_general": "The cell is strained slightly along each independent direction, its atoms are relaxed, and the elastic constants are read from the stresses, in the ground state's own method and magnetic order. The moduli are Hill's means for a dense polycrystal at 0 K. They say how a perfect crystal gives at first, and nothing of when it yields or breaks. Our DFT code, VASP or ABINIT gives the forces and stresses, and our own scripts fit the constants to them. Outside our DFT code they also relax the atoms, and they correct VASP's stress for its cutoff.", "caveats": ["The ground state's runs didn't search the filling of the open d or f shell, so a state of lower energy, perhaps with a gap, may have been missed."]}, "notes": ["Our DFT code strained the relaxed crystal, in r²SCAN+rVV10."], "values": {"bulk_modulus_in_GPa": 201, "shear_modulus_in_GPa": 117, "Young's_modulus_in_GPa": 294}, "structure": {"cell": {"a": 3.888}, "sites": [["Eu", "1a", 0, 0, 0], ["Ti", "1b", 0.5, 0.5, 0.5], ["O", "3c", 0, 0.5, 0.5]], "relaxed_in": "r²SCAN+rVV10", "starting_structure": "a measured one from the Crystallography Open Database"}, "notes_on_the_results": {"notes": ["Elastic constants in GPa (atoms relaxed under strains of about 2%): C₁₁ = 378, C₁₂ = 113, C₄₄ = 108.", "A polycrystal, by Hill's mean: bulk modulus 201 GPa, shear modulus 117 GPa, Young's modulus 294 GPa, Poisson's ratio 0.26."]}, "run_times": {"this_calculation": ["Our DFT code, r²SCAN+rVV10 relaxation in a fixed cell for the elastic constants, 3 runs (10 atoms, 13×13×13 k-mesh, spin-polarised, 1 step): 32 to 94 s each on 16 vCPUs, summing to 2.6 min."]}}